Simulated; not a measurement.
{"formula": "ZnIBr", "space_group": "Ima2", "property": "band gap", "method": {"name": "HSE06, without phonons or spin–orbit coupling, but for the values that name the coupling", "program": "dft"}, "notes": ["The change that spin–orbit coupling makes to the gap is from HSE06 made self-consistent with it."], "values": {"band_gap_eV": 4.52, "gap_type": "direct", "valence_top_at": "Γ", "conduction_bottom_at": "Γ", "least_direct_gap_eV": 4.52, "band_gap_with_spin_orbit_eV": 4.24, "least_direct_gap_with_spin_orbit_eV": 4.24}, "structure": {"cell": {"a": 6.373, "b": 5.994, "c": 10.757}, "sites": [["Zn", "4a", 0, 0, 0], ["I", "4b", 0.25, 0.2476, 0.3695], ["Br", "4b", 0.25, 0.7175, 0.6219]], "relaxed_in": "r²SCAN+rVV10", "starting_structure": "a calculated one from the Alexandria database"}, "ground_state": {"method": "r²SCAN+rVV10", "program": "dft", "energy_above_hull_meV_per_atom": 31, "band_gap_eV": 3.77, "band_gap_with_spin_orbit_eV": 3.53, "magnetic_order": "none"}, "notes_on_the_results": {"notes": ["The remaining notes are on the crystal's structure and ground state.", "The crystal's relaxation began in space group C2 with 6 atoms in the primitive cell, and ended within 0.03 Å of the higher symmetry of space group Ima2."], "on_the_method": {"known_error": "In our tests on ten ionic halides to which it gave 4 to 6 eV, HSE06 was 1.1 to 2.6 eV narrower than the measured band gap."}}, "run_times": {"this_property": ["HSE06 single point with band energies (6 atoms, 36 k-points, bands at 5 k-points): 19 s on 16 vCPUs (Intel Xeon).", "HSE06 single point (6 atoms, 16 k-points): 15 s on 16 vCPUs (Intel Xeon).", "HSE06+SOC single point (6 atoms, 16 k-points): 51 s on 16 vCPUs (Intel Xeon).", "Together these used 23 vCPU-minutes."]}}